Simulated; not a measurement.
{"material": "amorphous C₄₈B₂₆N₂₆ at 3.254 g/cm³", "nominal_atomic_percent": {"B": 26.0, "C": 48.0, "N": 26.0}, "how_its_cells_were_made": "Learned potentials (NEPs) cooled 6 melts of about 100 atoms (starting temperature 5300 to 5700 K) at 11 to 47 K/ps, at the stated density. Of several coolings of each, the amorphous one of lowest energy was annealed by the learned potential PET-MAD. The amorphous ones were 6 from NEP89. VASP, in r²SCAN+rVV10 without spin, then relaxed each glass's atoms at 0 K. Springs hindered gas molecules from forming while it was hot. The density is an input. So fast a quench leaves far more dangling bonds than a real film has, and the composition may really crystallise or unmix.", "cell": "Number 4 of 6. One cell's values scatter about the glass's.", "atoms_in_the_cell": {"B": 26, "C": 48, "N": 26}, "structure": {"method": "A learned potential's quench, last relaxed in r²SCAN+rVV10 by our DFT code.", "cubic_cell_side_angstrom": 8.543, "positions_angstrom": {"B": [[0.71, 4.38, 7.52], [3.71, 2.43, 5.54], [3.16, 5.19, 1.12], [8.28, 7.47, 0.7], [6.07, 7.46, 8.14], [8.45, 7.1, 3.25], [4.48, 4.65, 2.12], [2.29, 2.82, 3.6], [4.42, 5.96, 7.59], [7.31, 2.42, 6.94], [4.48, 8.5, 2.25], [3.53, 4.52, 5.7], [3.58, 3.39, 7.99], [6.98, 0.3, 1.7], [3.64, 2.23, 1.66], [0.24, 0.53, 7.35], [4.7, 1.08, 8.33], [0.58, 0.98, 2.54], [6.15, 7.73, 3.96], [2.17, 5.64, 7.36], [2.39, 0.5, 1.1], [2.07, 7.98, 3.9], [5.15, 6.24, 1.68], [6.17, 1.56, 4.71], [6.57, 8.52, 6.44], [8.29, 0.22, 4.72]], "C": [[2.93, 6.74, 1.5], [0.37, 7.56, 7.69], [7.23, 5.3, 1.52], [4.04, 7.54, 6.95], [0.44, 4.44, 3.02], [4.98, 5.12, 6.33], [5.66, 2.69, 6.83], [5.45, 1.31, 3.39], [7.86, 2.78, 1.16], [8.09, 6.61, 6.93], [7.9, 3.18, 5.61], [1.42, 1.73, 7.55], [6.99, 6.51, 3.55], [0.65, 4.58, 4.57], [6.68, 5.38, 4.65], [3.31, 0.13, 4.69], [5.94, 2.42, 2.48], [7.46, 2.46, 4.37], [4.09, 7.72, 5.47], [1.73, 7.08, 7.83], [0.1, 5.83, 1.11], [0.66, 5.87, 2.46], [6.79, 3.35, 3.29], [7.88, 4.72, 5.39], [0.9, 4.78, 0.41], [2.55, 1.18, 5.49], [5.9, 4.26, 4.0], [2.28, 0.8, 6.86], [7.69, 3.29, 8.27], [0.86, 3.19, 5.47], [1.99, 4.09, 1.23], [5.84, 6.14, 5.65], [4.52, 4.0, 3.52], [1.39, 3.46, 2.44], [2.0, 6.31, 2.53], [1.41, 2.09, 4.69], [2.79, 8.06, 7.48], [0.65, 2.26, 1.6], [4.01, 0.84, 3.5], [8.43, 5.35, 6.62], [6.67, 4.27, 8.0], [1.52, 3.18, 6.81], [5.81, 4.12, 6.91], [6.41, 5.19, 0.34], [2.97, 1.65, 2.92], [1.77, 5.62, 4.76], [1.68, 1.84, 0.5], [2.39, 7.66, 0.43]], "N": [[7.66, 4.03, 2.31], [4.73, 3.19, 2.18], [3.46, 3.59, 4.39], [2.48, 5.61, 5.9], [6.49, 6.16, 2.29], [4.8, 2.43, 7.96], [6.76, 7.01, 6.68], [5.19, 8.49, 7.43], [6.95, 8.0, 0.51], [2.48, 6.28, 3.78], [0.67, 7.71, 4.45], [8.37, 8.29, 2.13], [3.37, 5.06, 8.17], [3.04, 3.33, 6.61], [5.45, 6.19, 0.14], [2.7, 2.94, 0.62], [5.15, 2.13, 5.66], [0.12, 1.5, 4.07], [4.02, 0.89, 1.05], [7.56, 0.96, 6.96], [6.79, 1.87, 1.5], [6.8, 0.14, 4.96], [2.01, 0.52, 2.64], [4.14, 7.13, 2.09], [5.07, 7.1, 4.88], [5.91, 0.07, 2.75]]}}, "density": {"method": "It's an input.", "g_per_cm3": 3.25}, "pressure": {"method": "The static pressure at that density, in r²SCAN+rVV10 by our DFT code.", "known_error": "It was within 1.5 GPa of VASP's in 19 films. It depends on the quench, and isn't a prediction of a deposited film's stress.", "caution": "Some of these results are doubtful; see the notes after them.", "gpa": 18.8, "notes_on_the_results": {"caution": ["At this density the quenched network is strongly compressed, so the values below aren't those of a film that is free of stress."]}}, "thermal_conductivity": {"method": "Calculated by the harmonic theory of Allen and Feldman, in r²SCAN+rVV10 without spin, by our plane-wave PAW DFT code. That relaxed the cell's atoms again at its volume, to 0.003 eV/Å, and found its force constants by perturbation theory, at 500 eV and the k-point (¼, ¼, ¼). They were interpolated to 4×4×4 wavevectors. The long-ranged forces of the Born charges are left out in this cell, where the filled and empty levels at that k-point, which may be a defect's, lie within 0.5 eV, and the levels there are smeared by 0.05 eV. A mode's diffusivity sums its couplings to the others by the heat flux, and we gave that sum's delta function a Gaussian's standard deviation of 2.8 meV, which is four spacings of the lower half of the modes. The modes have Bose–Einstein statistics, and the structure is frozen at every temperature. Anharmonicity, the long free paths of sound waves, any electrons' heat and a film's interfaces are left out.", "known_error": "It failed its check, and can read far too low. For 17 films of silicon nitride, silicon and carbon at room temperature, it gave a median 0.7 of the measured value, and 0.4 to 1.0 for eight in ten. It told them apart no better than one constant does. Hydrogenated silicon came out at a third of the measured value, and a bulk diamond-like carbon at under a tenth. Three carbon films read 0.8 to 1.5 at room temperature, and 0.4 to 0.9 at 100 K.", "cautions": ["Some of these results are doubtful; see the notes after them."], "at_300_k_w_per_m_k": 2.22, "along_x_y_and_z_at_300_k_w_per_m_k": [2.21, 2.25, 2.19], "by_temperature_w_per_m_k": {"100 K": 0.47, "150 K": 0.932, "200 K": 1.41, "250 K": 1.85, "300 K": 2.22, "400 K": 2.77, "500 K": 3.13, "600 K": 3.37}, "notes_on_the_results": {"cautions": ["In this cell, halving or doubling the Gaussian changes the value at 300 K by 15%.", "In this cell, halving or doubling the Gaussian changes the value at 100 K by 47%."]}}, "run_times": ["r²SCAN+rVV10 relaxation, perturbation theory and Allen–Feldman sums in our DFT code (100 atoms): 322 s on 16 vCPUs (AMD EPYC)."]}